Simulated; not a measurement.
{"formula": "CrRu2Ir", "space_group": "P4/mmm", "property": "plasma frequency and Fermi velocity", "method": {"name": "r²SCAN", "program": "The DFT code and BoltzTraP2 26.3.1", "known_error": "In our tests on 28 metals, its plasma frequencies missed the measured ones by 13% in the median and were mostly too high, most of all in the magnets Fe and FeSn, at 1.7 and 2.6 times the measured."}, "notes": ["BoltzTraP2 interpolated the bands from 810 irreducible k-points. The sums over the Fermi surface are at 300 K, without spin–orbit coupling. The plasma frequency is Drude's, unscreened. All electrons are taken to have one mean free path λ, which isn't calculated. Correlations that make electrons heavier are left out.", "These are the figures of the magnetic order that is given, and can change much with that order.", "The remaining notes are on the crystal's structure and ground state.", "r²SCAN puts the magnetic metals Cr, Fe and Co too low in energy beside many of their compounds, so one that has been made can seem unstable, most of all where that element is among its competing phases.", "The magnetic orders were compared without spin–orbit coupling, which is strong on Ru, and can change which is lowest.", "r²SCAN can give a metal moments that are too large, or that the real one lacks, and can choose the wrong order."], "structure": {"cell": {"a": 3.782, "c": 3.819}, "sites": [["Cr", "1a", 0, 0, 0], ["Ru", "2e", 0, 0.5, 0.5], ["Ir", "1c", 0.5, 0.5, 0]], "relaxed_in": "r²SCAN", "starting_structure": "a calculated one from the Alexandria database"}, "values": {"plasma_frequency_eV": 7.02, "rms_fermi_velocity_1e5_m_per_s": 4.65, "resistivity_times_mean_free_path_1e-16_ohm_m2": 5.31, "lowest_plasma_frequency_eV": 7.0, "highest_plasma_frequency_eV": 7.07, "resistivity_times_mean_free_path_along_best_axis_1e-16_ohm_m2": 5.23, "resistivity_times_mean_free_path_along_worst_axis_1e-16_ohm_m2": 5.35, "spin_polarisation_of_current_percent": 16}, "ground_state": {"method": "r²SCAN", "program": "dft", "energy_above_hull_meV_per_atom": 87, "magnetic_order": "ferrimagnetic"}, "notes_on_the_results": {"notes": ["The plasma frequency is 7.00 eV in the ab plane and 7.07 along c, with a root mean square of 7.02.", "The resistivity times λ is 5.35 × 10⁻¹⁶ Ω m² in the ab plane and 5.23 along c, with a harmonic mean of 5.31.", "The mean plasma frequency is 5.35 eV for the majority spin and 4.55 eV for the minority spin, which add in squares. In these sums the two spins have 0.68 and 0.52 states per eV and atom, with root-mean-square velocities of 4.71 and 4.56 × 10⁵ m/s. With one relaxation time, the current's spin polarisation is 16%, in favour of the majority spin."]}, "run_times": {"this_property": ["r²SCAN single point with band energies, 5 runs (4 atoms, 3,920 k-points, spin-polarised): from 6 s (bands at 135 k-points) to 9 s (bands at 810 k-points) on 16 vCPUs (AMD EPYC), summing to 39 s.", "BoltzTraP2, band interpolation and Boltzmann transport, 3 runs (4 atoms, 17 bands): from 26 s (135 irreducible k-points) to 31 s (810 irreducible k-points) on 4 vCPUs (AMD EPYC), summing to 85 s.", "Together these used 16 vCPU-minutes."]}}